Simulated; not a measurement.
{"formula": "TiAsS", "space_group": "Immm", "property": "Bader charges", "method": {"name": "r²SCAN, with Bader's analysis of the density", "program": "our DFT code", "known_error": "In our tests on over 100 crystals, our DFT code's and VASP's mean charges of an element differed by 0.01 e in the median, and by about 0.3 e at most, in perchlorates, where our DFT code's match a calculation with all the electrons."}, "notes": ["A Bader charge is not an oxidation state: in a salt it's usually smaller, and in an alloy it also counts how the atoms share the space.", "Our own script averages the atoms' charges, and gives any maximum of the density on a bond between two like atoms of a non-metal or metalloid to those atoms.", "Electrons between the atoms, as in an electride, count as an atom's unless the density has a maximum there."], "values": {"mean_charges_e": {"Ti": 1.65, "As": -0.65, "S": -1.0}, "mean_basin_volumes_Å3": {"Ti": 9.4, "As": 20.6, "S": 20.5}}, "structure": {"cell": {"a": 3.43, "b": 4.977, "c": 11.825}, "sites": [["Ti", "4i", 0, 0, 0.3623], ["As", "4g", 0, 0.2419, 0], ["S", "4j", 0.5, 0, 0.2128]], "relaxed_in": "r²SCAN", "starting_structure": "a calculated one from the Alexandria database"}, "ground_state": {"method": "r²SCAN", "program": "our DFT code", "energy_above_hull_meV_per_atom": 61, "magnetic_order": "none"}, "run_times": {"this_property": ["Our DFT code, r²SCAN single point with Bader charges (6 atoms, 960 k-points): 21 s on 4 vCPUs (AMD EPYC)."]}}